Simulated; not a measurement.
{"formula": "ThNBr", "space_group": "P4/nmm", "property": "band gap under pressure", "method": {"name": "r²SCAN+rVV10, from cells of slightly less and more volume with the shape and atoms relaxed, at 0 K", "program": "dft", "known_error": "In our tests of r²SCAN on nine mostly stiff crystals without moments, the gap's dE/d ln V was on average 1.0 eV from the measured one and its dE/dP 7 meV per GPa, though a soft crystal's error per GPa can be many times that."}, "notes": ["The slopes leave out spin–orbit coupling, which can change them.", "The remaining notes are on the crystal's structure and ground state.", "The gap in r²SCAN+rVV10 is typically 20 to 30% too narrow, by our tests."], "caution": "The crystal's structure or ground state is in some doubt; see the notes after the results.", "structure": {"origin_choice": 2, "cell": {"a": 4.093, "c": 7.585}, "sites": [["Th", "2c", 0.25, 0.25, 0.1514], ["N", "2a", 0.75, 0.25, 0], ["Br", "2c", 0.25, 0.25, 0.6334]], "relaxed_in": "r²SCAN+rVV10", "starting_structure": "a calculated one from the Materials Project"}, "values": {"gap_slope_with_pressure_meV_per_GPa": -68.4, "gap_slope_with_log_volume_eV": 2.91, "least_direct_gap_slope_with_log_volume_eV": 3.87, "hydrostatic_bulk_modulus_GPa": 42.6}, "ground_state": {"method": "r²SCAN+rVV10", "program": "dft", "energy_above_hull_meV_per_atom": 0, "band_gap_eV": 2.86, "band_gap_with_spin_orbit_eV": 2.85, "magnetic_order": "none"}, "notes_on_the_results": {"notes": ["With 2% less and more volume (steps of 0.02 in ln V), and the shape and atoms relaxed, the pressure changes by +1.04 and −0.66 GPa, which is a bulk modulus of 42.6 GPa. Each 1% of volume changes a by −0.01% and c by 1.03%.", "The r²SCAN+rVV10 gap changes by −60 meV when squeezed and by +56 meV when stretched, so dE/d ln V is 2.91 eV and dE/dP is −68.4 meV per GPa.", "The least direct gap changes by −80 meV when squeezed and by +75 meV when stretched, so its dE/d ln V is 3.87 eV and its dE/dP is −90.9 meV per GPa.", "The remaining notes are on the crystal's structure and ground state.", "The crystal's strongest bonds, judged by their lengths, formed layers before its relaxation, and now form a three-dimensional network."]}, "run_times": {"this_property": ["r²SCAN+rVV10 relaxation in a fixed cell, 7 runs (6 atoms, 294 k-points): from 10 s (1 step) to 16 s (4 steps) on 4 vCPUs (AMD EPYC), summing to 93 s.", "r²SCAN+rVV10 single point with band energies, 3 runs (6 atoms, 64 k-points, bands at 44 k-points): 9 to 10 s each on 4 vCPUs (AMD EPYC), summing to 29 s.", "Together these used 8.1 vCPU-minutes."]}}